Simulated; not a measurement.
{"material": "amorphous Si₃N₄", "defect": "Pt in place of Si", "method": "These results are calculated by density functional theory, in the hybrid HSE06 unless a key names another functional. The film is modelled by 6 periodic cells, with no surface, which were chosen from 32 for a low energy, a wide gap and few dangling bonds. First learned NEP potentials quenched them from the melt at about 20 K/ps and a chosen density, with springs against gas molecules, and the learned PET-MAD-S 1.6 annealed those. r²SCAN then aged each by keeping whichever of over 100 local disturbances lowered it, and r²SCAN+rVV10 relaxed it to zero stress. Plain r²SCAN then relaxed its atoms once more. Each site is a random Si atom of a cell. The film only relaxes about the defect, and isn't melted or annealed with it, so an impurity that was there during growth may be bonded otherwise. Our plane-wave PAW DFT code relaxed each charge at fixed volume and spin, first in r²SCAN (500 eV) from distorted starts and from the neighbouring charges' structures, and then in HSE06 (450 eV) from the best of those, at Γ. Spin–orbit coupling and zero-point motion are left out. Charged cells have Kumagai and Oba's correction, and vertical levels that of Gake et al., both in our own code, with the film's dielectric constants from perturbation theory in r²SCAN, at Γ in one to three of its cells.", "known_error": "In our tests, mostly on vacancies, H and main-group guests in oxides and nitrides, a site's thermodynamic level in HSE06 moved by 0.05 eV in VASP at the same structures (root mean square), by 0.2 in a cell four times as large, and by 0.2 with 60% more starts, which moved a mean of six sites by 0.1. Most hardly moved, and a few by 1 eV or more. Those starts moved HSE06's vertical levels by 0.4 eV, and formation energies in both HSE06 and r²SCAN by 0.2, apart from two sites in Si₃N₄. Where we compared them, HSE06's gaps of such cells lay from about 1.5 eV under measured ones (SiO₂ and AlN) to about 1 over (Nb₂O₅), so whether a level near an edge is in a real film's gap isn't settled.", "check_against_measurements": "We found no measured level of an identified defect in an amorphous nitride. In HSE06, eleven vertical levels in amorphous oxides were 0.9 eV from measured absorption, photoemission and detrapping energies (root mean square), which misses our bar of 0.6, though an absorption also has the attraction that these leave out. The error in a change was 1.2 eV, against 2.1 for predicting none. HSE06's thermodynamic levels in two silicate glasses failed against redox potentials in melts: under 80% of pairs were in order, and changes were worse than predicting none. A melt compensates each charge and these cells don't, and the errors follow the defect's charge, by about 1 eV for each unit.", "definitions": "A level is the Fermi level at which two relaxed charges are equal in energy, whatever barrier lies between them. A vertical level keeps the atoms of its first charge, and has no attraction between electron and hole. Each method's edges are its own highest filled and lowest empty levels of the same cell with nothing added. They can be tail states, and they and the film's own traps can lie on the miscoordinated atoms that a fast quench leaves. U is the level at which a charge gains an electron less that at which it loses one. It is given only at sites where every carrier is on or beside the defect, and the spin on the Pt changes in both steps with no bond between anions made or broken, so its mean needn't be the difference of the mean levels. A carrier counts as spread if under about half of it lies in a sphere of 15 atoms' volume. So small a cell can't hold a shallow, hydrogen-like state. A state with no unpaired electron is spin-restricted. Each method has its own state of each charge, which is the lowest that it found, except that one with a spread carrier has to be 0.7 eV lower to count, and one with a carrier trapped elsewhere 0.5 eV. Charges that weren't tried can be lower, as the film itself can trap further carriers. A bond is any contact within 0.45 Å of the covalent radii's sum that no third atom bridges at over 80°. Formation energies have the Fermi level at the method's own valence edge, and exchange atoms with fcc Pt and Si. They leave out what the glass itself gained, where undoing the defect shows a gain. If the Pt held all the change, its formal valence would be the charge plus 4. An atom's spin or share is that in its Voronoi cell.", "charges_tried": ["+1", "0", "−1", "−2", "−3"], "charges_left_out_as_too_large_for_the_cell": ["−4"], "site": "5 of 6", "place_angstrom": [7.73, 0.42, 2.46], "bonds_of_the_Si_that_was_there_in_r2scan": "N at 1.69, N at 1.71, N at 1.74, N at 1.87 Å", "the_host_cells_atoms_by_number_of_bonds_in_r2scan": {"N": {"3": 62, "4": 2}, "Si": {"4": 46, "5": 2}}, "structure_before_relaxing_made_from_the_r2scan_host": {"lattice_angstrom": [[10.525, -0.231, 0.111], [-0.231, 10.888, -0.115], [0.111, -0.115, 10.634]], "positions_angstrom": {"N1": [6.14, 2.13, 5.63], "N2": [4.15, 8.65, 9.41], "N3": [0.0, 9.87, 6.11], "N4": [9.1, 1.1, 1.69], "N5": [2.66, 4.14, 2.03], "N6": [0.7, 3.73, 5.88], "N7": [0.6, 5.98, 2.21], "N8": [2.1, 9.37, 7.78], "N9": [10.3, 8.04, 4.06], "N10": [5.44, 8.87, 4.57], "N11": [0.12, 5.37, 7.87], "N12": [2.52, 6.54, 8.42], "N13": [10.25, 6.74, 10.46], "N14": [2.95, 8.1, 3.12], "N15": [2.86, 10.4, 5.28], "N16": [4.92, 2.4, 8.09], "N17": [0.61, 7.28, 6.35], "N18": [9.26, -0.08, 9.71], "N19": [9.66, 2.34, 9.97], "N20": [4.09, 3.38, 10.2], "N21": [3.01, 10.22, 1.38], "N22": [3.93, 6.18, 0.25], "N23": [1.98, 7.76, 0.43], "N24": [7.97, 9.68, 3.12], "N25": [8.22, 8.2, 5.68], "N26": [0.35, 0.19, 3.72], "N27": [6.12, 10.61, 1.55], "N28": [1.26, 1.12, 6.49], "N29": [5.15, 4.62, 6.05], "N30": [10.47, 2.83, 3.38], "N31": [7.03, 5.16, 3.85], "N32": [1.1, 1.26, 0.99], "N33": [8.49, 5.02, 9.68], "N34": [3.44, 2.35, 5.84], "N35": [2.41, 1.85, 3.49], "N36": [1.78, 5.57, 4.56], "N37": [8.13, 8.81, 0.47], "N38": [6.83, 9.54, 8.66], "N39": [6.42, 5.4, 0.99], "N40": [5.69, 7.95, 1.97], "N41": [5.95, 7.3, 7.39], "N42": [8.55, 3.98, 1.61], "N43": [3.24, 7.78, 5.89], "N44": [8.38, 3.35, 5.62], "N45": [6.32, 7.19, 10.03], "N46": [8.67, 6.76, 2.26], "N47": [4.72, 10.14, 7.23], "N48": [7.15, 2.58, 10.06], "N49": [4.84, 0.74, 3.73], "N50": [4.03, 1.66, 1.36], "N51": [7.44, 1.88, 3.26], "N52": [3.21, 0.65, 9.47], "N53": [7.64, 5.71, 6.67], "N54": [7.04, 10.66, 5.75], "N55": [5.97, 4.81, 8.76], "N56": [2.23, 3.36, 8.13], "N57": [9.67, 5.49, 4.77], "N58": [7.55, 1.21, 7.78], "N59": [4.93, 3.42, 3.47], "N60": [4.44, 6.27, 3.86], "N61": [1.66, 4.91, 10.36], "N62": [8.75, 7.65, 8.43], "N63": [0.15, 9.09, 1.59], "N64": [9.34, 1.27, 5.51], "Si65": [6.0, 5.54, 7.22], "Si66": [1.6, 10.38, 6.49], "Si67": [8.34, 9.19, 9.41], "Si68": [9.95, 9.41, 3.14], "Si69": [3.11, 4.68, 0.42], "Si70": [2.07, 8.8, 1.75], "Si71": [3.39, 1.04, 4.69], "Si72": [2.76, 0.76, 0.57], "Si73": [5.68, 3.25, 9.38], "Si74": [6.94, 5.61, 9.91], "Si75": [6.44, 10.62, 7.35], "Si76": [1.4, 4.75, 3.05], "Si77": [4.68, 0.23, 2.08], "Si78": [8.56, 3.54, 10.53], "Si79": [7.62, 5.35, 2.2], "Si80": [8.31, 1.43, 9.26], "Si81": [0.03, 0.45, 5.46], "Si82": [3.52, 10.02, 8.53], "Si83": [10.05, 1.04, 0.24], "Si84": [0.92, 6.4, 0.55], "Si85": [4.72, 7.88, 3.34], "Si86": [3.43, 2.38, 8.95], "Si87": [5.4, 6.75, 0.8], "Si88": [5.9, 2.08, 3.99], "Si89": [7.67, 7.37, 7.05], "Si90": [4.92, 2.91, 6.47], "Si91": [7.75, 1.63, 6.09], "Si92": [7.14, 9.31, 4.81], "Si93": [3.21, 7.25, 9.87], "Si94": [9.61, 6.15, 8.97], "Si95": [9.91, 2.84, 5.18], "Si96": [3.59, 2.8, 2.58], "Si97": [9.41, 7.81, 1.01], "Si98": [4.15, 9.3, 5.74], "Si99": [8.1, 4.95, 5.23], "Si100": [0.47, 5.53, 5.91], "Si101": [5.34, 4.91, 4.3], "Si102": [8.87, 2.61, 2.54], "Si103": [2.08, 7.7, 7.17], "Si104": [0.91, 1.52, 2.78], "Si105": [9.96, 6.51, 3.39], "Si106": [2.89, 6.87, 4.43], "Si107": [6.92, 9.07, 1.65], "Si108": [1.61, 4.97, 8.63], "Si109": [10.02, 8.13, 5.72], "Si110": [5.72, 8.21, 8.82], "Si111": [1.89, 2.71, 6.55], "Pt112": [7.73, 0.42, 2.46]}}, "gap_in_hse06_ev": 4.1, "gap_in_r2scan_ev": 3.12, "levels": [{"charges": "+1/0", "above_valence_edge_in_hse06_ev": 0.45, "below_conduction_edge_in_hse06_ev": 3.66, "above_valence_edge_in_r2scan_ev": -0.14, "notes_on_hse06": ["Here a carrier lies mainly on the film's atoms beyond the defect's first neighbours at charge +1, in a trap that the film has anyway or that the defect made."]}, {"charges": "0/−1", "above_valence_edge_in_hse06_ev": 0.82, "below_conduction_edge_in_hse06_ev": 3.28, "above_valence_edge_in_r2scan_ev": 0.2}, {"charges": "−1/−2", "above_valence_edge_in_hse06_ev": 1.08, "below_conduction_edge_in_hse06_ev": 3.03, "above_valence_edge_in_r2scan_ev": 0.58}, {"charges": "−2/−3", "above_valence_edge_in_hse06_ev": 2.57, "below_conduction_edge_in_hse06_ev": 1.54, "above_valence_edge_in_r2scan_ev": 1.71}], "vertical_levels": [{"from_charge": "0", "to_charge": "−1", "above_valence_edge_in_hse06_ev": 1.73, "below_conduction_edge_in_hse06_ev": 2.37}, {"from_charge": "−1", "to_charge": "−2", "above_valence_edge_in_hse06_ev": 1.88, "below_conduction_edge_in_hse06_ev": 2.23}, {"from_charge": "−2", "to_charge": "−3", "above_valence_edge_in_hse06_ev": 4.93, "below_conduction_edge_in_hse06_ev": -0.82, "notes_on_hse06": ["Here it lies within the conduction band."]}, {"from_charge": "−3", "to_charge": "−2", "above_valence_edge_in_hse06_ev": 1.34, "below_conduction_edge_in_hse06_ev": 2.77}], "u_by_charge_in_hse06_ev": {"−1": 0.25, "−2": 1.49}, "states_in_hse06": [{"charge": "+1", "unpaired_electrons": 1, "carriers": "some trapped elsewhere in the film", "lowest_of_the_charges_tried_at_fermi_levels": "below 0.45 eV", "formation_energy_in_r2scan_ev": 5.57, "correction_included_in_hse06_ev": 0.31, "bonds_of_the_added_Pt": "N at 1.89, N at 1.91, N at 1.98, N at 2.11 Å", "atoms_with_most_spin": [{"atom": "N35", "spin": 0.56, "from_the_added_atom_angstrom": 5.7, "bonds": "Si at 1.77, Si at 1.81, Si at 1.84 Å"}, {"atom": "N30", "spin": 0.28, "from_the_added_atom_angstrom": 4.6, "bonds": "Si at 1.78, Si at 1.78, Si at 1.81 Å"}], "other_minima": [{"uncorrected_energy_over_this_in_hse06_ev": 0.14, "unpaired_electrons": 3}, {"uncorrected_energy_over_this_in_hse06_ev": 0.34, "unpaired_electrons": 3}, {"uncorrected_energy_over_this_in_hse06_ev": 0.82, "unpaired_electrons": 3}], "unpaired_electrons_tried_in_either_method": [1, 3, 5], "starts": {"HSE06": 7, "r²SCAN": 30}, "largest_force_ev_per_angstrom": 0.019, "relaxed_positions_of_atoms_that_moved_over_0.15_angstrom": {"N1": [6.33, 2.15, 5.56], "N4": [9.5, 1.67, 1.98], "N6": [0.6, 3.79, 5.99], "N18": [8.88, 0.36, 10.41], "N19": [9.67, 2.57, 9.88], "N24": [8.02, 9.35, 3.27], "N27": [5.98, 10.48, 1.53], "N30": [11.12, 2.94, 3.53], "N31": [6.91, 5.37, 3.74], "N35": [2.42, 1.72, 3.36], "N37": [8.1, 8.68, 0.55], "N38": [6.82, 9.39, 8.7], "N39": [6.44, 5.53, 0.9], "N41": [5.97, 7.17, 7.25], "N44": [8.65, 3.54, 4.33], "N45": [6.33, 7.27, 9.86], "N47": [4.79, 9.91, 7.3], "N51": [7.18, 1.8, 2.89], "N53": [7.62, 5.43, 6.53], "N54": [7.1, 10.47, 5.84], "N57": [9.69, 5.74, 4.9], "N58": [7.59, 1.07, 7.85], "N62": [8.66, 7.38, 8.43], "N64": [9.29, 1.49, 5.57], "Si65": [5.97, 5.44, 7.1], "Si67": [7.76, 8.31, 9.58], "Si75": [6.51, 10.46, 7.45], "Si79": [7.61, 5.51, 2.14], "Si80": [8.23, 1.59, 9.32], "Si83": [10.13, 1.5, 0.36], "Si89": [7.71, 7.11, 6.97], "Si91": [7.7, 1.25, 6.11], "Si92": [7.18, 9.14, 4.8], "Si95": [10.07, 2.92, 4.98], "Si99": [8.13, 5.05, 4.94], "Si102": [8.47, 2.86, 2.77], "Si104": [0.73, 1.56, 2.65], "Si107": [7.01, 9.11, 1.88], "Si110": [5.51, 8.24, 8.52], "Pt112": [7.75, 0.66, 1.38]}}, {"charge": "0", "unpaired_electrons": 0, "carriers": "on or beside the defect", "lowest_of_the_charges_tried_at_fermi_levels": "above 0.45 eV and below 0.82 eV", "formation_energy_in_r2scan_ev": 5.43, "bonds_of_the_added_Pt": "N at 1.90, N at 1.92, N at 1.99, N at 2.07 Å", "other_minima": [{"uncorrected_energy_over_this_in_hse06_ev": -0.02, "unpaired_electrons": 2, "carriers": "some trapped elsewhere in the film"}, {"uncorrected_energy_over_this_in_hse06_ev": 0.17, "unpaired_electrons": 2, "carriers": "some trapped elsewhere in the film"}], "unpaired_electrons_tried_in_either_method": [0, 2, 4], "starts": {"HSE06": 4, "r²SCAN": 27}, "largest_force_ev_per_angstrom": 0.02, "relaxed_positions_of_atoms_that_moved_over_0.15_angstrom": {"N1": [6.32, 2.13, 5.56], "N4": [9.46, 1.62, 1.96], "N18": [8.89, 0.34, 10.39], "N19": [9.68, 2.57, 9.89], "N24": [8.02, 9.36, 3.27], "N27": [5.97, 10.48, 1.53], "N30": [10.92, 3.01, 3.43], "N31": [6.9, 5.4, 3.74], "N32": [1.19, 1.37, 0.91], "N35": [2.44, 1.69, 3.38], "N37": [8.1, 8.68, 0.55], "N38": [6.82, 9.38, 8.7], "N39": [6.44, 5.53, 0.9], "N41": [5.97, 7.17, 7.25], "N44": [8.55, 3.51, 4.4], "N45": [6.32, 7.26, 9.86], "N47": [4.8, 9.9, 7.3], "N51": [7.21, 1.81, 2.88], "N53": [7.62, 5.44, 6.53], "N54": [7.1, 10.47, 5.85], "N57": [9.68, 5.72, 4.87], "N58": [7.59, 1.07, 7.86], "N62": [8.66, 7.38, 8.43], "N64": [9.29, 1.48, 5.58], "Si65": [5.97, 5.43, 7.1], "Si67": [7.76, 8.3, 9.59], "Si75": [6.52, 10.46, 7.45], "Si79": [7.61, 5.5, 2.15], "Si80": [8.25, 1.6, 9.32], "Si83": [10.14, 1.48, 0.38], "Si89": [7.7, 7.11, 6.97], "Si91": [7.7, 1.25, 6.11], "Si92": [7.18, 9.14, 4.8], "Si95": [10.03, 2.94, 4.96], "Si99": [8.1, 5.05, 4.94], "Si102": [8.54, 2.86, 2.79], "Si107": [7.01, 9.12, 1.88], "Si110": [5.51, 8.24, 8.51], "Pt112": [7.74, 0.66, 1.35]}}, {"charge": "−1", "unpaired_electrons": 1, "carriers": "on or beside the defect", "lowest_of_the_charges_tried_at_fermi_levels": "above 0.82 eV and below 1.08 eV", "formation_energy_in_r2scan_ev": 5.63, "correction_included_in_hse06_ev": -0.03, "bonds_of_the_added_Pt": "N at 1.96, N at 1.98, N at 1.98, N at 2.35 Å", "atoms_with_most_spin": [{"atom": "Pt112", "spin": 0.39}, {"atom": "N27", "spin": 0.33, "from_the_added_atom_angstrom": 2.0, "bonds": "Si at 1.74, Si at 1.74, Pt at 1.96 Å"}, {"atom": "N4", "spin": 0.16, "from_the_added_atom_angstrom": 2.0, "bonds": "Si at 1.73, Si at 1.80, Pt at 1.98, Si at 2.07 Å"}], "other_minima": [{"uncorrected_energy_over_this_in_hse06_ev": 0.24, "unpaired_electrons": 1}, {"uncorrected_energy_over_this_in_hse06_ev": 0.61, "unpaired_electrons": 3, "carriers": "some trapped elsewhere in the film"}], "unpaired_electrons_tried_in_either_method": [1, 3], "starts": {"HSE06": 3, "r²SCAN": 37}, "largest_force_ev_per_angstrom": 0.028, "relaxed_positions_of_atoms_that_moved_over_0.15_angstrom": {"N1": [6.32, 2.14, 5.56], "N4": [9.47, 1.51, 1.87], "N18": [9.02, -0.03, 10.04], "N24": [7.98, 9.36, 3.24], "N26": [0.19, 0.27, 3.72], "N27": [5.92, 10.45, 1.4], "N30": [10.79, 2.98, 3.38], "N31": [6.92, 5.39, 3.76], "N44": [8.55, 3.54, 4.44], "N51": [7.32, 1.78, 2.95], "N53": [7.68, 5.52, 6.58], "N54": [7.08, 10.47, 5.82], "N57": [9.7, 5.75, 4.87], "N58": [7.51, 1.07, 7.83], "N64": [9.28, 1.48, 5.62], "Si67": [8.25, 9.09, 9.53], "Si75": [6.41, 10.47, 7.41], "Si83": [10.12, 1.25, 0.29], "Si88": [5.95, 1.99, 3.88], "Si89": [7.74, 7.22, 7.05], "Si91": [7.68, 1.24, 6.11], "Si92": [7.17, 9.14, 4.78], "Si95": [10.01, 2.93, 5.0], "Si99": [8.12, 5.08, 4.98], "Si102": [8.69, 2.84, 2.8], "Si104": [0.79, 1.57, 2.68], "Si107": [6.97, 9.13, 1.81], "Pt112": [7.73, 0.7, 1.35]}}, {"charge": "−2", "unpaired_electrons": 0, "carriers": "on or beside the defect", "lowest_of_the_charges_tried_at_fermi_levels": "above 1.08 eV and below 2.57 eV", "formation_energy_in_r2scan_ev": 6.21, "correction_included_in_hse06_ev": 0.37, "bonds_of_the_added_Pt": "N at 1.97, N at 2.04, N at 2.06, N at 2.33 Å", "other_minima": [{"uncorrected_energy_over_this_in_hse06_ev": 0.4, "unpaired_electrons": 0}], "unpaired_electrons_tried_in_either_method": [0, 2], "starts": {"HSE06": 2, "r²SCAN": 24}, "largest_force_ev_per_angstrom": 0.02, "relaxed_positions_of_atoms_that_moved_over_0.15_angstrom": {"N1": [6.32, 2.13, 5.55], "N4": [9.57, 1.63, 1.93], "N6": [0.6, 3.8, 5.98], "N18": [9.04, -0.05, 10.04], "N24": [7.98, 9.35, 3.23], "N26": [0.2, 0.27, 3.73], "N27": [5.9, 10.43, 1.28], "N30": [10.93, 3.02, 3.46], "N31": [6.92, 5.39, 3.77], "N32": [1.18, 1.28, 0.86], "N35": [2.41, 1.69, 3.35], "N37": [8.08, 8.67, 0.53], "N44": [8.57, 3.54, 4.4], "N51": [7.3, 1.73, 2.95], "N53": [7.68, 5.51, 6.57], "N54": [7.1, 10.47, 5.82], "N57": [9.71, 5.74, 4.88], "N58": [7.52, 1.06, 7.84], "N64": [9.29, 1.5, 5.61], "Si67": [8.26, 9.1, 9.54], "Si75": [6.43, 10.47, 7.41], "Si83": [10.1, 1.28, 0.33], "Si88": [5.94, 1.95, 3.88], "Si89": [7.75, 7.21, 7.05], "Si91": [7.69, 1.25, 6.11], "Si92": [7.18, 9.14, 4.77], "Si95": [10.04, 2.95, 4.97], "Si99": [8.13, 5.07, 4.97], "Si102": [8.59, 2.83, 2.78], "Si104": [0.76, 1.6, 2.66], "Si107": [6.95, 9.18, 1.78], "Pt112": [7.83, 0.67, 1.37]}}, {"charge": "−3", "unpaired_electrons": 1, "carriers": "on or beside the defect", "lowest_of_the_charges_tried_at_fermi_levels": "above 2.57 eV", "formation_energy_in_r2scan_ev": 7.93, "correction_included_in_hse06_ev": 1.16, "bonds_of_the_added_Pt": "N at 2.02, N at 2.03, N at 2.21, Si at 2.35 Å", "atoms_with_most_spin": [{"atom": "Pt112", "spin": 0.51}, {"atom": "N51", "spin": 0.2, "from_the_added_atom_angstrom": 2.2, "bonds": "Si at 1.65, Si at 1.66, Pt at 2.21 Å"}], "unpaired_electrons_tried_in_either_method": [1, 3], "starts": {"HSE06": 1, "r²SCAN": 22}, "largest_force_ev_per_angstrom": 0.02, "relaxed_positions_of_atoms_that_moved_over_0.15_angstrom": {"N1": [6.32, 2.14, 5.52], "N4": [9.59, 1.47, 2.01], "N6": [0.56, 3.79, 5.98], "N18": [9.36, -0.19, 9.81], "N19": [9.51, 2.26, 9.98], "N24": [7.98, 9.43, 3.22], "N27": [5.83, 10.43, 1.36], "N30": [11.02, 3.03, 3.47], "N31": [6.9, 5.33, 3.73], "N32": [1.18, 1.26, 0.85], "N35": [2.39, 1.65, 3.34], "N41": [6.04, 7.2, 7.33], "N44": [8.55, 3.44, 4.27], "N48": [7.01, 2.81, 10.05], "N51": [7.01, 1.87, 2.63], "N53": [7.66, 5.48, 6.51], "N54": [7.1, 10.48, 5.83], "N57": [9.69, 5.67, 4.84], "N58": [7.5, 1.07, 7.87], "N64": [9.28, 1.5, 5.6], "Si73": [5.59, 3.34, 9.28], "Si75": [6.44, 10.47, 7.42], "Si77": [4.59, 0.11, 2.12], "Si80": [8.22, 1.18, 9.43], "Si83": [10.05, 1.11, 0.38], "Si88": [5.89, 1.99, 3.84], "Si89": [7.76, 7.19, 7.02], "Si91": [7.69, 1.26, 6.14], "Si92": [7.18, 9.17, 4.76], "Si95": [10.03, 2.94, 4.9], "Si99": [8.12, 4.97, 4.91], "Si102": [8.48, 2.65, 2.62], "Si104": [0.72, 1.61, 2.64], "Si107": [6.95, 9.25, 1.78], "Pt112": [6.54, 1.28, 0.55]}}]}